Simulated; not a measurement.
{"formula": "Ca6PdZn2", "space_group": "Immm", "property": "relaxed structure and formation energy", "method": {"name": "r²SCAN", "program": "dft", "known_error": "On alloys and other crystals with few anions or none in our tests, it missed measured formation enthalpies by 0.05 eV per atom and volumes by 1.5% on average. Its competing phases and elements may have used any of our builds. Put on one zero, their energies agreed within 0.13 meV per atom in nine of ten, but about one magnetic run in fifty ended in another state."}, "notes": ["A learned potential took the relaxation's first steps, and DFT finished it. No distortion of lower symmetry was looked for, except any that an order of spins or orbitals brings, so the crystal may be unstable against one.", "The hull is built from a list of measured and predicted phases of these elements, in the same method. Most of those were relaxed by a learned potential and then loosely by DFT, which in a few left the potential's cell as it was.", "In our tests the cohesive energies of 22 transition metals missed by 0.4 eV per atom on average, and a compound carries its elements' errors in proportion.", "The states at the Fermi level are averaged over about 0.1 eV.", "A label such as Ca1 counts that element's sites, in the structure's order.", "The formation energy is relative to fcc Ca, fcc Pd (ferromagnetic in r²SCAN, unlike the real metal; the moments lower that metal by about 10 meV per Pd atom) and hcp Zn.", "Our list of phases has no other structure of this formula, so none was compared."], "caution": "Some of these results are doubtful; see the notes after them.", "structure": {"cell": {"a": 10.151, "b": 10.166, "c": 10.413}, "sites": [["Ca", "8l", 0, 0.1815, 0.2681], ["Ca", "8m", 0.3114, 0, 0.3366], ["Ca", "8n", 0.2574, 0.1682, 0], ["Pd", "2a", 0, 0, 0], ["Pd", "2c", 0.5, 0.5, 0], ["Zn", "4g", 0, 0.3154, 0], ["Zn", "4j", 0.5, 0, 0.1157]], "relaxed_in": "r²SCAN", "before_relaxation": {"source": "a calculated one from the Alexandria database", "space_group": "Immm", "cell": {"a": 10.159, "b": 10.171, "c": 10.402}, "sites": [["Ca", "8l", 0, 0.1887, 0.2632], ["Ca", "8m", 0.2973, 0, 0.3317], ["Ca", "8n", 0.2542, 0.1709, 0], ["Pd", "2a", 0, 0, 0], ["Pd", "2c", 0.5, 0.5, 0], ["Zn", "4g", 0, 0.3418, 0], ["Zn", "4j", 0.5, 0, 0.1194]]}}, "values": {"formation_energy_eV_per_atom": -0.219, "energy_above_hull_meV_per_atom": 83, "cohesive_energy_eV_per_atom": 2.39, "band_gap_eV": 0.0, "states_at_fermi_level_per_eV_per_atom": 0.8, "unenhanced_sommerfeld_coefficient_mJ_per_K2_per_mol_of_atoms": 1.89, "density_g_per_cm3": 2.95, "volume_Å3_per_atom": 29.85, "magnetic_order": "ferromagnetic", "kind_of_order_is_decided_in_this_method": false, "net_moment_μB_per_formula_unit": 0.1, "dimensions_of_bonding": 3, "is_polar": false, "nearest_neighbours_Å": {"Zn–Zn": 2.41, "Ca–Zn": 2.99, "Ca–Pd": 3.04}, "neighbours": {"Ca1": "2 Pd at 3.04 and 3.35 Å, 2 Zn at 3.11 and 3.46 Å and 9 Ca at 3.69 to 3.92 Å", "Ca2": "3 Zn (1 at 2.99 and 2 at 3.18 Å), 10 Ca at 3.40 to 3.94 Å and 1 Pd at 3.59 Å", "Ca3": "3 Zn (1 at 3.01 and 2 at 3.23 Å), 1 Pd at 3.12 Å and 9 Ca at 3.42 to 3.94 Å", "Pd1": "8 Ca (4 at 3.12 and 4 at 3.35 Å) and 2 Zn at 3.21 Å", "Pd2": "8 Ca (4 at 3.04 and 4 at 3.59 Å)", "Zn1": "8 Ca (2 at 3.01, 2 at 3.11 and 4 at 3.18 Å) and 1 Pd at 3.21 Å", "Zn2": "1 Zn at 2.41 Å and 8 Ca (2 at 2.99, 4 at 3.23 and 2 at 3.46 Å)"}, "lowest_mixture_of_other_formulas": [{"formula": "Ca5Zn3", "space_group": "I4/mcm", "share_of_atoms": 0.444, "formation_energy_eV_per_atom": -0.191, "structure_is_from": "the Materials Project"}, {"formula": "Ca5Pd2", "space_group": "C2/c", "share_of_atoms": 0.389, "formation_energy_eV_per_atom": -0.484, "structure_is_from": "the Materials Project"}, {"formula": "Ca2Zn", "space_group": "I4/mmm", "share_of_atoms": 0.167, "formation_energy_eV_per_atom": -0.171, "structure_is_by_analogy": true}], "energy_above_that_mixture_meV_per_atom": 83}, "notes_on_the_results": {"notes": ["The magnetic order is undecided, since no order with opposed spins was tried. DFT often gives a metal weak moments that the real one lacks, so this one's may not be real."]}, "run_times": {"relaxation_and_ground_state": ["The learned potential PET-MAD, first guess at the structure, which DFT may not use (18 atoms): 23 s on 4 vCPUs (Intel Xeon).", "r²SCAN single point, 2 runs (18 atoms): 19 s (72 k-points, light settings) and 74 s (3×3×3 k-mesh, spin-polarised) on 4 vCPUs.", "r²SCAN single point, 4 runs (18 atoms): from 16 s (192 k-points) to 6.3 min (192 k-points, spin-polarised) on 16 vCPUs, summing to 7.3 min.", "r²SCAN relaxation, 2 runs (18 atoms, 72 k-points): 26 s (6 steps) and 2.3 min (spin-polarised, 7 steps) on 16 vCPUs (Intel Xeon).", "r²SCAN single point with band energies (18 atoms, 192 k-points, bands at 107 k-points, spin-polarised): 74 s on 16 vCPUs (AMD EPYC).", "Together these used 3.1 vCPU-hours."]}}